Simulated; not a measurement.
{"material": "amorphous SiO₂/largely crystalline HfO₂ with an oxide layer of 75% Sm and 25% Rb", "family": "dipole layers between amorphous silica and largely crystalline hafnia", "design": {"dopant": "Rb", "codopant": "Sm", "share": 75}, "added_cations_1e14_per_cm2": {"Rb": 1.81, "Sm": 5.44}, "method": "Learned potentials made this structure. NEP89 quenched the two films, and PET-MAD relaxed them, and then, with every mass set to 25 u, melted the middle of the stack at 5000 K, held it at 3200 K for 4.5 ps, cooled it to 1400 K in 9 ps and then to 100 K, and relaxed it. r²SCAN in our DFT code at 500 eV (PAW, Γ point, dipole correction) then relaxed it for up to 12 steps, towards 0.12 eV/Å. Atoms tagged 0 stayed where the potentials put them, and those tagged 2 moved as one body. The undoped stacks' and crystalline oxides' values were calculated beforehand in our DFT code, with the same PAW files. A threshold shift is the vacuum step of a blank, which is the same stack with a layer of HfO₂, less this stack's. The learned potential is poor for open 4f shells, so it melted Y in place of Sm, and only the DFT relaxation tells the two apart. There Sm is trivalent, with its 4f electrons held in the core, so their levels are left out of the gap.", "check_against_measurements": "This method missed its check: for six elements, differences between mean shifts were 0.32 V off, where 0.25 was allowed and predicting no change gives 0.44. That supports a large change's direction, and not its size. The other quantities are unchecked. No measured shift was compared for Rb. No measured shift was compared for Sm.", "limits": "There is no silicon channel, gate metal or fixed charge, and the layer was put at the interface by hand. The potentials have no explicit long-range electrostatics. PET-MAD's energies favour large dipoles more than r²SCAN's do, so it probably exaggerates differences between layers. The slab's free faces can set its gap. The melt's height is fixed by an assumed volume for each oxide, which the added thickness mostly repeats.", "note": "This is one small glass. Its step scatters from glass to glass by 0.6 to 1.2 V, depending on the layer, so only the mean of many is a prediction. A state's shares are as our DFT code divides it among the atoms, and another division would give other shares.", "caution": "Some of these results are doubtful; see the notes after them.", "zero_of_the_shifts": "The blank only adds HfO₂ to HfO₂, which should shift nothing, yet its vacuum step lies 0.26 ± 0.05 V from that of the stack with no layer, for an unknown cause. So the zero of these shifts is unsure by about that much, and those from the blank were mostly more negative than the measured ones.", "threshold_shift_of_all_cells_V": {"mean": -0.799, "standard_error": 0.088, "cells": 126, "mean_from_the_stack_with_no_layer": -0.53}, "r2SCAN": {"vacuum_step_hafnia_less_silica_eV": -0.326, "slab_gap_eV": 3.976, "highest_filled_state_shares": {"O": 0.94, "Si": 0.0, "Hf": 0.03, "Rb": 0.01, "Sm": 0.02}, "lowest_empty_state_shares": {"O": 0.62, "Si": 0.22, "Hf": 0.02, "Rb": 0.04, "Sm": 0.1}, "threshold_shift_V": -0.441, "largest_force_left_eV_per_angstrom": 0.309, "dopants": {"Rb": {"effective_coordination_number": 5.27, "oxygen_bond_angstrom": 2.885, "share_of_its_oxygens_on_Si": 0.42, "share_of_its_oxygens_on_Hf": 0.58}, "Sm": {"effective_coordination_number": 5.45, "oxygen_bond_angstrom": 2.32, "share_of_its_oxygens_on_Si": 0.27, "share_of_its_oxygens_on_Hf": 0.68}}, "Si_O_Si_bridges": 44, "oxygens_on_one_Si": 7, "O_O_bonds": 0}, "structure_from_the_learned_potentials": {"cell_angstrom": [10.5, 10.5, 29.0], "elements": "O Si Si O O Si Si O O Si O O O O O O Si Si O O O O O Si O O O O O Si O O Si Si Si O O O O O Si O Si O O Si O Si O O O O O O Si Si Si O Si O Si O O O O O Si Si Si O O O O O Hf O O O O O Hf O Hf O Hf O O O O Hf O O O O O Hf O Hf Hf O Hf O O Hf Hf O O O O Hf O O Hf O O Hf Hf O Hf Hf O Hf Hf O O O Hf O O O O Hf O Hf O O Hf Hf O O O O O O Rb Sm O O O Sm O O O O O Sm Sm Sm O Sm Rb O", "tags": "100010010110110111110011000011111010011100101100100110011100101100100111222212212121221211222221122221211212112212211212111111212112211222111111111111111111111111", "positions_angstrom": [[1.496, 5.696, 10.148], [0.858, 0.258, 6.416], [0.683, 7.931, 6.068], [0.767, 7.976, 7.699], [5.023, 2.531, 12.042], [5.648, 7.048, 6.323], [1.409, 3.101, 6.482], [5.374, 8.181, 12.002], [6.904, 7.275, 5.271], [1.043, 2.762, 12.222], [9.598, 10.194, 14.044], [8.52, 2.298, 7.944], [4.72, 0.047, 11.249], [8.59, 10.439, 11.505], [2.857, 6.079, 7.788], [1.994, 2.876, 13.48], [4.372, 9.421, 12.371], [5.03, 1.562, 10.727], [0.631, 9.9, 11.955], [1.811, 8.693, 9.995], [10.346, 3.455, 6.223], [1.143, 9.414, 5.534], [7.678, 3.187, 15.736], [9.865, 0.188, 12.538], [4.306, 6.373, 5.667], [8.108, 4.556, 6.722], [7.948, 8.412, 7.355], [8.141, 2.042, 5.471], [9.884, 9.607, 9.329], [7.659, 2.627, 9.32], [8.573, 5.552, 11.473], [2.24, 5.553, 12.854], [5.164, 6.739, 11.256], [8.178, 8.204, 5.735], [8.509, 9.445, 10.18], [1.36, 10.481, 7.939], [1.685, 6.778, 5.541], [3.854, 1.775, 9.569], [7.055, 9.515, 9.381], [3.934, 1.915, 16.361], [8.206, 0.493, 6.024], [6.148, 6.028, 7.471], [8.943, 4.004, 11.707], [6.993, 0.261, 7.119], [4.557, 9.94, 13.863], [1.486, 8.615, 11.587], [1.627, 2.932, 8.068], [8.802, 3.104, 6.547], [10.312, 1.754, 12.439], [5.395, 8.51, 7.052], [6.852, 3.969, 8.973], [8.796, 3.038, 10.423], [3.9, 6.739, 10.209], [9.749, 0.4, 6.538], [2.838, 5.842, 6.194], [2.629, 2.836, 9.405], [8.023, 6.555, 10.345], [6.432, 6.591, 10.26], [6.639, 9.308, 7.788], [1.596, 1.596, 5.848], [1.16, 5.762, 11.734], [2.412, 4.269, 5.909], [8.59, 7.968, 10.827], [6.52, 1.658, 9.971], [9.667, 7.594, 5.545], [8.064, 9.692, 5.03], [2.947, 5.75, 9.368], [0.899, 9.18, 8.79], [7.376, 5.182, 8.04], [8.477, 6.041, 8.878], [0.154, 4.291, 11.979], [3.462, 4.226, 9.504], [4.584, 6.489, 22.159], [4.254, 8.238, 23.97], [3.105, 9.989, 23.544], [7.063, 4.739, 23.924], [1.031, 6.571, 18.073], [9.507, 8.242, 23.967], [7.105, 9.992, 21.964], [9.247, 0.714, 16.874], [0.442, 1.239, 22.438], [8.248, 3.501, 13.005], [5.698, 4.738, 22.445], [0.645, 8.208, 20.231], [3.108, 2.988, 23.542], [1.81, 4.744, 23.92], [8.572, 2.923, 18.525], [7.111, 6.483, 21.962], [8.674, 9.495, 19.033], [4.428, 1.325, 18.365], [4.581, 2.989, 22.151], [4.58, 9.992, 22.159], [9.832, 6.492, 22.154], [1.809, 1.239, 23.91], [9.506, 4.744, 23.97], [9.775, 1.025, 18.86], [5.709, 1.317, 20.275], [8.361, 6.489, 23.547], [5.696, 1.241, 22.449], [9.504, 1.235, 23.966], [8.36, 2.99, 23.552], [8.786, 6.38, 18.65], [1.856, 2.993, 21.958], [1.957, 2.875, 19.796], [5.155, 6.357, 19.554], [7.112, 2.989, 21.966], [3.082, 1.115, 19.903], [9.832, 2.993, 22.162], [0.625, 1.258, 20.338], [4.637, 4.084, 16.783], [9.826, 9.989, 22.149], [7.065, 8.239, 23.916], [0.088, 9.9, 15.846], [1.856, 9.986, 21.957], [1.86, 6.488, 21.957], [7.013, 2.883, 19.834], [9.844, 7.973, 18.46], [4.25, 1.243, 23.97], [6.922, 10.006, 19.802], [3.108, 6.488, 23.545], [3.502, 5.347, 19.921], [2.2, 9.767, 19.55], [1.93, 6.502, 19.89], [3.337, 3.218, 18.361], [0.769, 4.65, 20.169], [6.719, 0.778, 15.19], [0.447, 4.743, 22.443], [3.431, 10.122, 17.874], [1.813, 8.241, 23.914], [0.194, 4.711, 16.146], [1.413, 0.871, 15.556], [8.359, 9.988, 23.546], [7.062, 1.243, 23.925], [7.42, 1.617, 16.777], [5.943, 8.23, 20.21], [4.252, 4.735, 23.965], [0.446, 8.242, 22.439], [5.694, 8.24, 22.446], [6.221, 0.202, 18.027], [9.8, 8.078, 16.438], [0.663, 9.937, 18.183], [5.967, 2.821, 18.001], [8.213, 1.164, 20.145], [6.116, 4.711, 20.272], [8.2, 5.603, 14.995], [1.637, 2.952, 16.099], [3.246, 8.005, 19.615], [5.151, 5.598, 12.342], [5.277, 3.949, 14.873], [9.942, 4.636, 18.214], [5.234, 5.791, 17.678], [1.719, 2.626, 10.758], [0.7, 2.611, 18.181], [0.604, 7.279, 11.966], [2.947, 4.807, 15.896], [1.446, 6.502, 15.95], [6.624, 2.48, 13.935], [3.875, 4.178, 13.243], [2.896, 8.726, 12.309], [3.321, 10.333, 15.637], [7.147, 8.879, 14.201], [1.757, 8.698, 15.518]]}, "structure_after_r2SCAN": {"cell_angstrom": [10.5, 10.5, 29.0], "elements": "O Si Si O O Si Si O O Si O O O O O O Si Si O O O O O Si O O O O O Si O O Si Si Si O O O O O Si O Si O O Si O Si O O O O O O Si Si Si O Si O Si O O O O O Si Si Si O O O O O Hf O O O O O Hf O Hf O Hf O O O O Hf O O O O O Hf O Hf Hf O Hf O O Hf Hf O O O O Hf O O Hf O O Hf Hf O Hf Hf O Hf Hf O O O Hf O O O O Hf O Hf O O Hf Hf O O O O O O Rb Sm O O O Sm O O O O O Sm Sm Sm O Sm Rb O", "tags": "100010010110110111110011000011111010011100101100100110011100101100100111222212212121221211222221122221211212112212211212111111212112211222111111111111111111111111", "positions_angstrom": [[1.528, 5.628, 10.206], [0.858, 0.258, 6.416], [0.683, 7.931, 6.068], [0.767, 7.976, 7.699], [4.963, 2.369, 11.718], [5.648, 7.048, 6.323], [1.409, 3.101, 6.482], [5.496, 8.236, 11.74], [6.904, 7.275, 5.271], [1.057, 2.593, 12.136], [9.764, 9.747, 13.838], [8.52, 2.298, 7.944], [4.648, -0.085, 10.631], [8.612, 10.37, 11.484], [2.857, 6.079, 7.788], [2.072, 2.613, 13.332], [4.501, 9.503, 11.952], [5.012, 1.486, 10.378], [0.749, 9.889, 11.744], [1.863, 8.599, 9.918], [10.346, 3.455, 6.223], [1.143, 9.414, 5.534], [7.918, 2.187, 15.282], [9.962, 0.015, 12.464], [4.306, 6.373, 5.667], [8.108, 4.556, 6.722], [7.948, 8.412, 7.355], [8.141, 2.042, 5.471], [9.877, 9.551, 9.316], [7.68, 2.632, 9.292], [8.751, 5.506, 11.475], [2.132, 5.361, 13.004], [5.184, 6.705, 11.253], [8.178, 8.204, 5.735], [8.507, 9.379, 10.163], [1.36, 10.481, 7.939], [1.685, 6.778, 5.541], [3.89, 1.795, 9.213], [7.057, 9.456, 9.377], [4.229, 1.192, 16.01], [8.206, 0.493, 6.024], [6.148, 6.028, 7.471], [8.933, 3.904, 11.703], [6.993, 0.261, 7.119], [4.822, 10.34, 13.248], [1.607, 8.568, 11.525], [1.627, 2.932, 8.068], [8.802, 3.104, 6.547], [10.307, 1.613, 12.434], [5.395, 8.51, 7.052], [6.852, 3.969, 8.973], [8.849, 3.009, 10.355], [3.944, 6.692, 10.18], [9.749, 0.4, 6.538], [2.838, 5.842, 6.194], [2.641, 2.81, 9.343], [8.075, 6.457, 10.37], [6.486, 6.333, 10.363], [6.639, 9.308, 7.788], [1.596, 1.596, 5.848], [1.17, 5.664, 11.79], [2.412, 4.269, 5.909], [8.569, 7.906, 10.83], [6.566, 1.579, 9.797], [9.667, 7.594, 5.545], [8.064, 9.692, 5.03], [2.95, 5.721, 9.37], [0.899, 9.18, 8.79], [7.376, 5.182, 8.04], [8.494, 6.025, 8.869], [0.168, 4.118, 11.964], [3.461, 4.202, 9.523], [4.836, 5.632, 21.753], [4.506, 7.381, 23.564], [3.357, 9.132, 23.138], [7.314, 3.882, 23.518], [1.244, 5.804, 17.712], [9.759, 7.384, 23.562], [7.357, 9.135, 21.559], [9.481, -0.078, 16.513], [0.693, 0.382, 22.032], [8.043, 3.361, 12.842], [5.95, 3.881, 22.04], [0.842, 7.409, 19.826], [3.36, 2.131, 23.136], [2.062, 3.887, 23.514], [8.799, 2.077, 18.161], [7.363, 5.626, 21.557], [8.915, 8.699, 18.616], [4.658, 0.507, 18.018], [4.833, 2.132, 21.745], [4.832, 9.134, 21.754], [10.084, 5.635, 21.749], [2.061, 0.382, 23.504], [9.758, 3.887, 23.565], [9.978, 0.217, 18.487], [5.951, 0.465, 19.883], [8.613, 5.632, 23.142], [5.948, 0.384, 22.043], [9.756, 0.378, 23.56], [8.611, 2.133, 23.147], [8.911, 5.686, 18.16], [2.108, 2.136, 21.552], [2.165, 2.025, 19.416], [5.606, 5.51, 19.132], [7.363, 2.132, 21.56], [3.347, 0.328, 19.57], [10.084, 2.136, 21.756], [0.885, 0.341, 19.929], [4.876, 3.301, 16.517], [10.077, 9.132, 21.743], [7.317, 7.381, 23.51], [0.402, 9.179, 15.545], [2.108, 9.129, 21.551], [2.112, 5.631, 21.552], [7.257, 2.012, 19.45], [10.105, 7.192, 18.038], [4.502, 0.386, 23.564], [7.175, 9.165, 19.417], [3.36, 5.631, 23.14], [3.856, 4.678, 19.326], [2.383, 9.028, 19.192], [2.245, 5.764, 19.478], [3.535, 2.431, 18.007], [1.088, 3.845, 19.793], [6.874, -0.23, 14.873], [0.698, 3.886, 22.037], [3.617, 9.396, 17.483], [2.064, 7.384, 23.509], [0.34, 3.943, 15.779], [1.706, 0.134, 15.107], [8.611, 9.131, 23.14], [7.314, 0.386, 23.519], [7.621, 0.677, 16.378], [6.218, 7.395, 19.807], [4.504, 3.878, 23.559], [0.697, 7.385, 22.034], [5.946, 7.383, 22.04], [6.416, -0.663, 17.67], [10.082, 7.316, 15.989], [0.885, 9.146, 17.727], [6.214, 1.984, 17.62], [8.456, 0.319, 19.799], [6.392, 3.835, 19.88], [7.96, 4.837, 15.273], [1.867, 2.232, 15.749], [3.436, 7.352, 19.292], [5.037, 5.775, 12.519], [5.549, 3.256, 14.636], [10.158, 3.876, 17.889], [5.746, 4.974, 17.252], [1.745, 2.474, 10.67], [0.909, 1.769, 17.839], [0.745, 7.242, 11.986], [3.243, 4.15, 15.564], [1.589, 5.814, 15.427], [6.656, 1.602, 13.544], [4.028, 3.922, 13.193], [3.044, 8.761, 12.215], [3.678, 9.632, 15.17], [7.596, 8.008, 13.745], [2.032, 8.018, 15.093]]}, "notes_on_the_results": {"known_limit": "Where our DFT code holds a lanthanide's 4f shell in the core, it uses pslibrary's PAW files with an added f projector. That projector was set by agreement with VASP, so a repeat in VASP isn't wholly independent. "}, "run_times": ["melt and quench of 2 cells with the learned potential PET-MAD, 64 runs (162 atoms): 2,104 to 6,999 s each on 4 vCPUs (AMD EPYC, Intel Xeon).", "r²SCAN relaxation in our DFT code, 127 runs (162 atoms): 196 to 1,359 s each on 16 vCPUs (AMD EPYC, Intel Xeon).", "HSE06 single point in our DFT code, 4 runs (162 atoms): 490 to 1,117 s each on 16 vCPUs (AMD EPYC, Intel Xeon)."]}